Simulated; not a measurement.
{"formula": "Ca(H2SO4)2(HSO4)2", "space_group": "P-1", "property": "lattice thermal conductivity", "of": {"temperature_K": 600}, "method": {"name": "the phonons' Boltzmann equation with three-phonon, four-phonon and isotope scattering, and wave-like tunnelling between branches, on forces from r²SCAN+rVV10", "program": "The DFT code, phono3py 4.13 and FourPhonon 1.3, with our own scripts for the force constants", "known_error": "In our tests near 300 K, some in PBEsol, crystals that were too anharmonic for this method or had imaginary modes came out at 0.3 to 4 times the measured value."}, "notes": ["The crystal is taken as perfectly ordered, and any mixing of its elements on one kind of site, as in a solid solution, would usually lower the conductivity, and greatly if their masses differ widely.", "An element's sites are numbered in the order in which the structure lists them.", "Wavevectors q are in the reciprocal axes of the conventional cell.", "The remaining notes are on the crystal's structure and ground state.", "The gap in r²SCAN+rVV10 is typically 20 to 30% too narrow, by our tests."], "caution": "Some of these results are doubtful; see the notes after them.", "values": {"conductivity_W_per_m_K": null}, "structure": {"cell": {"a": 5.262, "b": 7.854, "c": 8.13, "alpha": 88.18, "beta": 73.66, "gamma": 78.32}, "sites": [["Ca", "1a", 0, 0, 0], ["H", "2i", 0.2522, 0.0333, 0.4141], ["H", "2i", 0.2896, 0.4723, 0.6553], ["H", "2i", 0.3273, 0.5304, 0.1911], ["S", "2i", 0.0806, 0.3398, 0.26], ["S", "2i", 0.4697, 0.8205, 0.2481], ["O", "2i", 0.0325, 0.754, 0.8418], ["O", "2i", 0.1468, 0.5452, 0.6054], ["O", "2i", 0.2266, 0.464, 0.1349], ["O", "2i", 0.2594, 0.2406, 0.3489], ["O", "2i", 0.2732, 0.1276, 0.7744], ["O", "2i", 0.3482, 0.8738, 0.1101], ["O", "2i", 0.273, 0.9045, 0.4202], ["O", "2i", 0.4896, 0.6325, 0.2758]], "relaxed_in": "r²SCAN+rVV10", "starting_structure": "a calculated one from the Materials Project"}, "ground_state": {"method": "r²SCAN+rVV10", "program": "dft", "energy_above_hull_meV_per_atom": 4, "magnetic_order": "none"}, "notes_on_the_results": {"notes": ["The conductivity isn't settled, since the calculation gives its phonons a mean width of 42.7% of their frequencies, counting none as over 100%, which is too wide for the method, whose limit is 8%. That width may be the method's error, since the crystal has stiff bonds, with phonons up to 3264 cm⁻¹, and where such bonds swing, as in a molecular ion, this method can overstate four-phonon scattering. Without four-phonon scattering, whose calculated rates are unsure once they are so high, the mean width would be 7.9%. The fitted force constants give no imaginary phonon.", "Much of the heat would pass by tunnelling between modes, which this method overestimates in a crystal of weakly bound layers, chains or molecules. The solution itself came to 2.23 W/(m K), as a mean over directions. That and the figures below may be far off, and count as no values. In our tests, crystals that were too anharmonic mostly came out at 0.4 to 0.9 times their measured conductivities, but CuI at 4 times. The force constants were fitted to the forces in 142 randomly displaced supercells, with Born charges found by perturbation theory with r²SCAN.", "By direction, the solution came to 2.35 W/(m K) along a, 2.51 along b and 2.13 along c, and its principal values are 1.62, 2.49 and 2.59. The lowest lies 30° from the normal to a and b. The lowest isn't settled, since much of it is tunnelling between modes, which this method overestimates across weakly bound layers or chains. The middle principal value, 2.49, may be too high, since 96% of it is tunnelling between modes, which this method overestimates across weakly bound chains or molecules.", "The heat capacity is 2.67 MJ/(m³ K). In displacements as large as classical thermal motion's, the cubic forces are 20% of the harmonic ones. The strongest bonds set that figure, which says little of a loosely held atom. Over all the modes, most of which carry little heat, the phonons' widths are on average 42.7% of their frequencies, and would be 7.9% without four-phonon scattering. Four-phonon collisions make 64% of the scattering of those that carry the heat.", "Half of the heat is carried by phonons below 83 cm⁻¹, and nine tenths below 578, in a spectrum that reaches 3264 and whose widest gap runs from 1384 to 2684. Half is carried by free paths of over 0.19 nm, in modes that hold 3.0% of the heat capacity. Half is carried by phonons that are faster than 1.7 km/s, and half by those that live longer than 0.16 ps. These medians follow whichever modes still carry the heat, so more scattering can raise them.", "By frequency, in steps of 200 cm⁻¹ from zero, the shares of the heat are 65, 15, 11, 0, 1 and 5%, with 3% above 1200. By branch, counted from the lowest at each wavevector, the first 6 carry 18, 19, 9, 1, 1 and 1%, and the other 75 together 52%.", "These are the 8 modes with the largest shares of the heat on this mesh of 225 wavevectors, each with its number of equivalent wavevectors, its frequency, speed and lifetime, and their joint share: branch 1 at q = (0, 1/5, 0), ×2, 16 cm⁻¹, 2.1 km/s, 2.8 ps, 4.5%; branch 2 at q = (0, 1/5, 0), ×2, 24 cm⁻¹, 2.9 km/s, 1.5 ps, 4.4%; branch 3 at q = (0, 0, 1/5), ×2, 26 cm⁻¹, 3.3 km/s, 0.70 ps, 2.6%; branch 1 at q = (1/9, 1/5, 0), ×2, 14 cm⁻¹, 2.1 km/s, 1.7 ps, 2.5%; branch 2 at q = (1/9, 0, 0), ×2, 22 cm⁻¹, 3.0 km/s, 0.84 ps, 2.2%; branch 3 at q = (0, 1/5, 0), ×2, 43 cm⁻¹, 4.1 km/s, 0.31 ps, 1.9%; branch 2 at q = (1/9, −1/5, 0), ×2, 30 cm⁻¹, 2.8 km/s, 0.78 ps, 1.5%; branch 2 at q = (1/9, 1/5, 0), ×2, 28 cm⁻¹, 2.6 km/s, 0.56 ps, 1.2%. The modes nearest Γ also stand for the longer waves that the mesh misses, so their shares, and those of the lowest frequencies, depend on the mesh. The four-phonon rates are sampled at random, so the lifetime and share of a mode that is scattered mostly that way can be far off.", "It would be 11% higher without four-phonon scattering, the same with one isotope of each element, and the same by relaxation times. Tunnelling between modes gives 97% of it, or 2.2 W/(m K), which is left out of the shares of the heat above. In grains of 100 nm, whose walls scatter every phonon, it is 2.23 W/(m K), or 100% as much. That includes 2.2 W/(m K) of tunnelling, which was calculated again with the walls' scattering added to the modes' widths. Of the heat in those grains, tunnelling aside, half is carried below 91 cm⁻¹ and nine tenths below 579, and the lowest three branches carry 45%. Tunnelling isn't calculated again for the mean values without four-phonon scattering and with one isotope of each element, but is held at 2.2 W/(m K).", "By the fitted force constants, the lowest optical mode at Γ is 49 cm⁻¹, with 68% of its kinetic energy on O (17% on O1 and 10% on O4) and 32% on S (21% on S1 and 11% on S2); and the lowest mode of the waves that double the cell, at q = (1/2, 1/2, 1/2), is 25 cm⁻¹, with 59% of its kinetic energy on O (18% on O4 and 10% on O2), 27% on S (18% on S1) and 13% on Ca. Under 40 cm⁻¹ the fit can be off by tens of cm⁻¹, and can hide a weak instability. A mode can be low because its atoms are heavy, so these shares needn't show which atom is held most loosely.", "At 600 K its phonons are strongly damped. Heat then also shifts their frequencies, which is left out, and can change the value by a third or more. The widths and the four-phonon share may be too high, and the conductivity too low, since the crystal has stiff bonds, with phonons up to 3264 cm⁻¹, and where such bonds swing, as in a molecular ion, this method can overstate four-phonon scattering. Hydrogen's zero-point motion is large, and its effect on the force constants is left out. In our test, r²SCAN gave LiH 1.5 times its measured conductivity, and NaH 3 times a pressed pellet's.", "A separate calculation of its harmonic spectrum, by frozen waves, found no imaginary mode at its own wavevectors.", "The remaining notes are on the crystal's structure and ground state.", "Learned potentials relaxed some other structures of this formula and put them higher, and DFT didn't calculate them, so one may still be lower."]}, "run_times": {"this_property": ["Drawing of randomly displaced supercells: 7 s on 4 vCPUs (AMD EPYC).", "r²SCAN+rVV10 single point, 146 runs: from 7 s (81 atoms, 4 k-points) to 27 s (135 atoms, 2×2×2 k-mesh) on 16 vCPUs (AMD EPYC), summing to 33 min.", "r²SCAN DFPT permittivity and Born charges with their ground state (27 atoms, 32 k-points, further k-points of its own for the field's response): 19 s on 16 vCPUs (AMD EPYC).", "phono3py and FourPhonon, phonon Boltzmann transport with three-phonon scattering and randomly sampled four-phonon processes, after a fit of force constants to given forces (27 atoms, 225 three-phonon q-points): 25 min on 16 vCPUs (AMD EPYC).", "Together these used 16 vCPU-hours."]}}